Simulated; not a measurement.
{"formula": "Nb2Cr4Zn3C3", "space_group": "C2/c", "property": "relaxed structure and formation energy", "method": {"name": "r²SCAN", "program": "dft", "known_error": "On magnetic metals in our tests, it missed measured formation enthalpies by 0.08 eV per atom and volumes by 2% on average. Its competing phases and elements may have used any of our builds. Put on one zero, their energies agreed within 0.13 meV per atom in nine of ten, but about one magnetic run in fifty ended in another state."}, "notes": ["A learned potential took the relaxation's first steps, and DFT finished it. No distortion of lower symmetry was looked for, except any that an order of spins or orbitals brings, so the crystal may be unstable against one.", "The hull is built from a list of measured and predicted phases of these elements, in the same method. Most of those were relaxed by a learned potential and then loosely by DFT, which in a few left the potential's cell as it was.", "In our tests the cohesive energies of 22 transition metals missed by 0.4 eV per atom on average, and a compound carries its elements' errors in proportion.", "A label such as Cr1 counts that element's sites, in the structure's order.", "Our list of phases has no other structure of this formula, so none was compared.", "r²SCAN puts the magnetic metals Cr, Fe and Co too low in energy beside many of their compounds, so one that has been made can seem unstable, most of all where that element is among its competing phases. In our tests, the formation energies of CoSb, Co₂P, Zr₂Co, HfCo₂, FeGe, FeSi and Cr₃Si lay about 0.1 to 0.2 eV per atom above measured ones, but those of Pt's alloys with Cr or Fe (CrPt₃, FePt, FePt₃ and Fe₃Pt) lay about as far below.", "r²SCAN can give a metal moments that are too large, or that the real one lacks, and can choose the wrong order."], "caution": "Some of these results are doubtful; see the notes after them.", "values": {"formation_energy_eV_per_atom": -0.212, "energy_above_hull_meV_per_atom": 45, "cohesive_energy_eV_per_atom": 4.72, "band_gap_eV": 0.0, "states_at_fermi_level_per_eV_per_atom": 0.25, "unenhanced_sommerfeld_coefficient_mJ_per_K2_per_mol_of_atoms": 0.6, "density_g_per_cm3": 7.26, "volume_Å3_per_atom": 11.93, "magnetic_order": "antiferromagnetic", "kind_of_order_is_decided_in_this_method": true, "net_moment_μB_per_formula_unit": 0.0, "dimensions_of_bonding": 3, "is_polar": false, "nearest_neighbours_Å": {"Cr–C": 1.95, "Nb–C": 2.18, "Zn–Zn": 2.56}, "neighbours": {"Nb": "3 C (2 at 2.18 and 1 at 2.20 Å), 8 Cr at 2.91 to 2.99 Å, 6 Zn at 3.00 to 3.25 Å and 1 Nb at 3.23 Å", "Cr1 and Cr2": "3 C at 1.95 to 1.99 Å, 5 Cr at 2.61 to 2.96 Å, 3 Zn at 2.64 to 2.66 Å and 4 Nb at 2.91 to 2.99 Å", "Zn1 and Zn2": "4 Zn at 2.56 Å, 4 Cr at 2.64 to 2.66 Å and 4 Nb at 3.00 to 3.25 Å", "C1 and C2": "4 Cr at 1.95 to 1.99 Å and 2 Nb at 2.18 to 2.20 Å [CCr₄Nb₂ octahedron, angles 82 to 98°]"}, "lowest_mixture_of_other_formulas": [{"formula": "CrZn2", "space_group": "P6_3/mmc", "share_of_atoms": 0.375, "formation_energy_eV_per_atom": -0.114, "structure_is_by_analogy": true}, {"formula": "Nb6C5", "space_group": "C2/m", "share_of_atoms": 0.306, "formation_energy_eV_per_atom": -0.699, "structure_is_from": "the Materials Project"}, {"formula": "Cr3C2", "space_group": "Pnma", "share_of_atoms": 0.278, "formation_energy_eV_per_atom": -0.004, "structure_is_from": "the Materials Project"}, {"formula": "Cr", "share_of_atoms": 0.042}], "energy_above_that_mixture_meV_per_atom": 45}, "structure": {"cell": {"a": 8.835, "b": 5.1, "c": 13.045, "beta": 103.07}, "sites": [["Nb", "8f", 0.0453, 0.0826, 0.8911], ["Cr", "8f", 0.1088, 0.4127, 0.0774], ["Cr", "8f", 0.2263, 0.4181, 0.4227], ["Zn", "4e", 0, 0.4442, 0.25], ["Zn", "8f", 0.2366, 0.1525, 0.2505], ["C", "4c", 0.25, 0.25, 0], ["C", "8f", 0.083, 0.2489, 0.4998]], "relaxed_in": "r²SCAN", "before_relaxation": {"source": "a calculated one from the Open Quantum Materials Database", "space_group": "C2/c", "cell": {"a": 8.81, "b": 5.095, "c": 13.089, "beta": 103.25}, "sites": [["Nb", "8f", 0.0456, 0.083, 0.891], ["Cr", "8f", 0.1087, 0.4121, 0.076], ["Cr", "8f", 0.2268, 0.4176, 0.4239], ["Zn", "4e", 0, 0.4305, 0.25], ["Zn", "8f", 0.2422, 0.1564, 0.2501], ["C", "4c", 0.25, 0.25, 0], ["C", "8f", 0.084, 0.2523, 0.4998]]}}, "notes_on_the_results": {"notes": ["The states at the Fermi level are averaged over about 0.1 eV. Its bands overlap so little that this average may be what gives it most of them, so they and the Sommerfeld coefficient are only rough.", "Through its 3 C, Nb shares edges with 1 Nb and 2 Cr, and corners with 1 Nb (Nb–C–Nb 180°) and 8 Cr. Through its 3 C, each Cr shares edges with 1 Nb and 2 Cr, and corners with 4 Nb and 5 Cr (Cr–C–Cr 96 to 180°). That count leaves out Zn.", "The formation energy is relative to bcc Nb, antiferromagnetic bcc Cr, hcp Zn and graphite.", "It has no gap, as the valence and conduction bands overlap, by at least 0.19 eV."]}, "run_times": {"relaxation_and_ground_state": ["The learned potential PET-OMat, first guess at the structure, which DFT may not use (24 atoms): 10 s on 4 vCPUs (AMD EPYC).", "r²SCAN single point (24 atoms, 36 k-points, spin-polarised): 23 s on 4 vCPUs (AMD EPYC).", "r²SCAN single point, 60 runs: from 12 s (24 atoms, 120 k-points, light settings) to 3.6 min (24 atoms, 120 k-points, spin-polarised, light settings) on 16 vCPUs, summing to 64 min.", "r²SCAN relaxation, 4 runs (spin-polarised): from 40 s (24 atoms, 144 k-points, 5 steps) to 6.0 min (48 atoms, 72 k-points, 10 steps) on 16 vCPUs, summing to 8.9 min.", "r²SCAN single point with band energies, 2 runs (24 atoms, 300 k-points, spin-polarised): 87 s (bands at 47 k-points) and 2.9 min (bands at 234 k-points) on 16 vCPUs (Intel Xeon).", "Together these used 21 vCPU-hours."]}}